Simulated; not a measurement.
{"formula": "LuPO4", "space_group": "I4_1/amd", "property": "band gap under pressure", "method": {"name": "r²SCAN, from cells of slightly less and more volume with the shape and atoms relaxed, at 0 K", "program": "dft", "known_error": "In our tests of r²SCAN on nine mostly stiff crystals without moments, the gap's dE/d ln V was on average 1.0 eV from the measured one and its dE/dP 7 meV per GPa, though a soft crystal's error per GPa can be many times that."}, "notes": ["The remaining notes are on the crystal's structure and ground state.", "The gap in r²SCAN is typically 20 to 30% too narrow, by our tests."], "values": {"gap_slope_with_pressure_meV_per_GPa": 52.5, "gap_slope_with_log_volume_eV": -8.3, "least_direct_gap_slope_with_log_volume_eV": -8.3, "hydrostatic_bulk_modulus_GPa": 158}, "measured": ["The measured bulk modulus is 169.3 GPa, a Hill average, from the elastic constants (assessed by Gomis et al., arXiv:1705.10721, 2017).", "Crystals usually soften as they warm, so a modulus that is measured at room temperature tends to lie below the true one at 0 K.", "Measured: bulk modulus 184 GPa (powder, high-pressure X-ray diffraction).", "Measured: bulk modulus 169.3 GPa (Hill average of elastic constants measured by Brillouin scattering)."], "structure": {"origin_choice": 2, "cell": {"a": 6.796, "c": 5.955}, "sites": [["Lu", "4a", 0, 0.75, 0.125], ["P", "4b", 0, 0.25, 0.375], ["O", "16h", 0, 0.0733, 0.213]], "relaxed_in": "r²SCAN", "starting_structure": "a measured one from the Crystallography Open Database"}, "ground_state": {"method": "r²SCAN", "program": "dft", "energy_above_hull_meV_per_atom": 0, "band_gap_eV": 6.87, "magnetic_order": "none"}, "notes_on_the_results": {"notes": ["With 2% less and more volume (steps of 0.02 in ln V), and the shape and atoms relaxed, the pressure changes by +3.36 and −2.97 GPa, which is a bulk modulus of 158 GPa. Each 1% of volume changes a by 0.42% and c by 0.16%.", "The r²SCAN gap changes by +167 meV when squeezed and by −165 meV when stretched, so dE/d ln V is −8.30 eV and dE/dP is 52.5 meV per GPa.", "The gap stays direct, so the least direct gap has nearly the same slope."]}, "run_times": {"this_property": ["r²SCAN relaxation in a fixed cell, 5 runs (12 atoms, 256 k-points): from 7 s (1 step) to 11 s (4 steps) on 16 vCPUs (AMD EPYC), summing to 47 s.", "r²SCAN single point with band energies, 3 runs (12 atoms, 4×4×4 k-mesh, bands at 38 k-points): 8 to 10 s each on 4 vCPUs (AMD EPYC), summing to 27 s.", "Together these used 14 vCPU-minutes."]}}